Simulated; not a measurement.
{"formula": "RbHg2UI6", "space_group": "R-3", "property": "electric field gradients and quadrupole couplings", "method": {"name": "r²SCAN+U (U = 1 eV on uranium)", "program": "dft", "known_error": "These runs use the DFT code's usual PAW data, as the ground state did."}, "notes": ["The gradients are for atoms at rest. Vzz is the tensor's principal value of largest size. A coupling is the size of eQVzz/h, for the isotope's tabulated quadrupole moment Q (Stone, IAEA, INDC(NDS)-0833, 2021).", "Spin–orbit coupling is left out, which can move the gradients at and beside Hg, U and I. In our tests it moved some heavy elements' by next to nothing, and Bi's in Bi₂Se₃ by over half.", "We haven't compared a gradient at Hg with measurement, so the known error doesn't cover it.", "The gradients are those of the magnetic state, whose order, uneven filling of the orbitals or slight distortion can give a site a gradient or an asymmetry that the structure's symmetry forbids. Where it makes a site's atoms differ, the largest is given. An NQR line leaves out the hyperfine field of that order, which would split it.", "The remaining notes are on the crystal's structure and ground state.", "The ground state's moments on uranium are the spins alone, without the orbital moments that spin–orbit coupling brings. The real moments on uranium, and their order, may be quite different, or they may vanish.", "In our tests on UO₂, CeO₂ and CeF₃, the gap in r²SCAN+U was about 1 to 3 eV too narrow (against the measured gaps in Chen and Kaltsoyannis, J. Phys. Chem. C 126, 11426, 2022; Lukens et al., Chemical Science, 2023; and Itoh et al., Journal of Luminescence, 2009).", "r²SCAN+U can choose the wrong magnetic order, or give one to a crystal that really has none."], "caution": "The crystal's structure or ground state is in some doubt; see the notes after the results.", "values": {"sites": {"Rb": {"Vzz_1e21_V_per_m2": 0.44, "asymmetry": 0.01, "isotope": "87Rb", "quadrupole_coupling_size_MHz": 1.42, "highest_NQR_line_MHz": 0.712}, "Hg": {"Vzz_1e21_V_per_m2": 2.61, "asymmetry": 0.0, "Vzz_axis": "along c (towards a neighbouring Rb)", "isotope": "201Hg", "quadrupole_coupling_size_MHz": 24.4, "highest_NQR_line_MHz": 12.2}, "U": {"Vzz_1e21_V_per_m2": null}, "I": {"Vzz_1e21_V_per_m2": 19.3, "asymmetry": 0.04, "isotope": "127I", "quadrupole_coupling_size_MHz": 321, "highest_NQR_line_MHz": 96.2}}}, "structure": {"cell": {"a": 9.607, "c": 17.904}, "sites": [["Rb", "3a", 0, 0, 0], ["Hg", "6c", 0, 0, 0.2134], ["U", "3b", 0, 0, 0.5], ["I", "18f", 0.0282, 0.2634, 0.5938]], "relaxed_in": "r²SCAN+U (U = 1 eV on uranium)", "starting_structure": "a calculated one from the Alexandria database"}, "ground_state": {"method": "r²SCAN+U", "program": "dft", "energy_above_hull_meV_per_atom": 178, "magnetic_order": "antiferromagnetic"}, "notes_on_the_results": {"notes": ["In 10²¹ V/m², Vzz comes out as +2.12 (asymmetry 0.04) at U. That isn't given as a value, since the f shell may be partly filled, and this calculation can't be relied on for which of its orbitals are filled.", "The remaining notes are on the crystal's structure and ground state.", "The electrons with a U may settle in several states, and this is the lowest that a search found in this cell."]}, "run_times": {"this_property": ["r²SCAN+U single point with electric field gradients (20 atoms, 40 k-points, spin-polarised): 2.0 min on 16 vCPUs (Intel Xeon)."]}}